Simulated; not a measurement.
{"formula": "Mn4SbSe8", "space_group": "R-3m", "property": "band gap", "method": {"name": "HSE06, without phonons or spin–orbit coupling", "program": "dft", "known_error": "In our tests HSE06 and r²SCAN disagreed on which magnets are half-metals, as on Co₂MnSi and Co₂FeSi, and we have no test of one spin's gap against measurement."}, "notes": ["HSE06 exaggerates a metal's splitting of the spins, and can make a half-metal of one that really has no such gap, or no moments.", "The calculation keeps the crystal's symmetry, so it could miss a gap that needs orbitals or charges to order, or atoms to pair.", "The remaining notes are on the crystal's structure and ground state.", "Without a U, r²SCAN can turn an insulating sulfide or selenide with moments into a metal, as r²SCAN did GaV₄S₈ in our tests, though most such metals had no gap in HSE06 either.", "r²SCAN can give a metal moments that are too large, or that the real one lacks, and can choose the wrong order."], "caution": "The crystal's structure or ground state is in some doubt; see the notes after the results.", "structure": {"cell": {"a": 7.396, "c": 19.645}, "sites": [["Mn", "3a", 0, 0, 0], ["Mn", "9e", 0.5, 0, 0], ["Sb", "3b", 0, 0, 0.5], ["Se", "6c", 0, 0, 0.2642], ["Se", "18h", 0.1662, 0.8338, 0.5931]], "relaxed_in": "r²SCAN", "starting_structure": "a calculated one from the Alexandria database"}, "values": {"band_gap_eV": 0.0, "gap_of_one_spin_eV": 1.7}, "ground_state": {"method": "r²SCAN", "program": "dft", "energy_above_hull_meV_per_atom": 52, "band_gap_eV": 0.0, "band_gap_with_spin_orbit_eV": 0.0, "magnetic_order": "ferromagnetic"}, "notes_on_the_results": {"notes": ["It is a half-metal in HSE06: the minority spin has a gap of 1.70 eV, with the Fermi level about 0.5 eV above the gap's lower edge.", "In r²SCAN it is a half-metal too.", "The remaining notes are on the crystal's structure and ground state.", "The Mn ions lie on a symmetry axis and, by a rough count from the net moment, may have their d level partly filled, and no run started from a Jahn–Teller distortion that alternates from ion to ion. So r²SCAN could have missed a gap that needs such a distortion, or an order of the orbitals or charges."]}, "run_times": {"this_property": ["HSE06 single point with band energies (13 atoms, 4×4×4 k-mesh, bands at 5 k-points, spin-polarised): 3.5 min on 16 vCPUs (Intel Xeon).", "HSE06 single point with band energies (13 atoms, 4×4×4 k-mesh, bands at 5 k-points, spin-polarised): 3.3 min on 32 vCPUs (Intel Xeon).", "PBEsol+U single point, 2 runs (13 atoms, 2×2×2 k-mesh, spin-polarised): 9 s each on 4 vCPUs (Intel Xeon).", "PBEsol+U search for the lowest filling of the orbitals (13 atoms, 2×2×2 k-mesh, spin-polarised, light settings): 17 s on 4 vCPUs (Intel Xeon).", "Together these used 2.7 vCPU-hours."]}}